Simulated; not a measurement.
{"formula": "BaPdHfSe3", "space_group": "Cmcm", "property": "electric field gradients and quadrupole couplings", "method": {"name": "r²SCAN", "program": "dft", "known_error": "In our tests on 74 crystals, 83 quadrupole couplings of various elements lay typically 10% from the measured ones, and within 25% four times in five, though small ones can be far off."}, "notes": ["The gradients are for atoms at rest. Vzz is the tensor's principal value of largest size. A coupling is the size of eQVzz/h, for the isotope's tabulated quadrupole moment Q (Stone, IAEA, INDC(NDS)-0833, 2021). A site's number counts its element's sites in the structure's order.", "Spin–orbit coupling is left out, which can move the gradients at and beside Hf. In our tests it moved some heavy elements' by next to nothing, and Bi's in Bi₂Se₃ by over half."], "caution": "Some of these results are doubtful; see the notes after them.", "values": {"sites": {"Ba": {"Vzz_1e21_V_per_m2": -5.18, "asymmetry": 0.74, "Vzz_axis": "along b", "isotope": "137Ba", "quadrupole_coupling_size_MHz": 29.6, "highest_NQR_line_MHz": 16.1}, "Pd": {"Vzz_1e21_V_per_m2": null}, "Hf": {"Vzz_1e21_V_per_m2": -8.43, "asymmetry": 0.91, "isotope": "177Hf", "quadrupole_coupling_size_MHz": 687, "highest_NQR_line_MHz": 134}, "Se1": {"Vzz_1e21_V_per_m2": 2.66, "asymmetry": 0.77}, "Se2": {"Vzz_1e21_V_per_m2": -5.77, "asymmetry": 0.78}}}, "structure": {"cell": {"a": 4.011, "b": 14.12, "c": 10.19}, "sites": [["Ba", "4c", 0, 0.2482, 0.25], ["Pd", "4c", 0, 0.5396, 0.25], ["Hf", "4a", 0, 0, 0], ["Se", "4c", 0, 0.9271, 0.25], ["Se", "8f", 0, 0.369, 0.5388]], "relaxed_in": "r²SCAN", "starting_structure": "a calculated one from the Alexandria database"}, "ground_state": {"method": "r²SCAN", "program": "dft", "energy_above_hull_meV_per_atom": 98, "magnetic_order": "none"}, "notes_on_the_results": {"notes": ["In 10²¹ V/m², Vzz comes out as −1.47 (asymmetry 0.50) at Pd. That isn't given as a value, since it's what is left of large parts that cancel, on which our codes have disagreed.", "Where the asymmetry is near 1, Vzz's sign and axis say little.", "The remaining notes are on the crystal's structure and ground state.", "In r²SCAN, a gap as narrow as this crystal's is often half the real one, or less."]}, "run_times": {"this_property": ["r²SCAN single point with electric field gradients (12 atoms, 144 k-points): 46 s on 4 vCPUs (Intel Xeon)."]}}